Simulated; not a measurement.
{"material": "amorphous SiO₂/largely crystalline HfO₂ with an oxide layer of 75% W and 25% Nb", "family": "dipole layers between amorphous silica and largely crystalline hafnia", "design": {"dopant": "W", "codopant": "Nb", "share": 25}, "added_cations_1e14_per_cm2": {"Nb": 1.81, "W": 5.44}, "method": "Learned potentials made this structure. NEP89 quenched the two films, and PET-MAD relaxed them, and then, with every mass set to 25 u, melted the middle of the stack at 5000 K, held it at 3200 K for 4.5 ps, cooled it to 1400 K in 9 ps and then to 100 K, and relaxed it. r²SCAN at 500 eV (PAW, Γ point, dipole correction) then relaxed it for up to 12 steps, towards 0.12 eV/Å. Atoms tagged 0 stayed where the potentials put them, and those tagged 2 moved as one body. The undoped stacks' and crystalline oxides' values were calculated beforehand in the DFT code, with the same PAW files. A threshold shift is the vacuum step of a blank, which is the same stack with a layer of HfO₂, less this stack's.", "check_against_measurements": "This method missed its check: for six elements, differences between mean shifts were 0.32 V off, where 0.25 was allowed and predicting no change gives 0.44. That supports a large change's direction, and not its size. The other quantities are unchecked. No measured shift was compared for Nb. No measured shift was compared for W.", "limits": "There is no silicon channel, gate metal or fixed charge, and the layer was put at the interface by hand. The potentials have no explicit long-range electrostatics. PET-MAD's energies favour large dipoles more than r²SCAN's do, so it probably exaggerates differences between layers. The slab's free faces can set its gap. The melt's height is fixed by an assumed volume for each oxide, which the added thickness mostly repeats.", "note": "This is one small glass. Its step scatters from glass to glass by 0.6 to 1.2 V, depending on the layer, so only the mean of many is a prediction. A state's shares are as the DFT code divides it among the atoms, and another division would give other shares.", "zero_of_the_shifts": "The blank only adds HfO₂ to HfO₂, which should shift nothing, yet its vacuum step lies 0.26 ± 0.05 V from that of the stack with no layer, for an unknown cause. So the zero of these shifts is unsure by about that much, and those from the blank were mostly more negative than the measured ones. This layer's mean shift is negative from the blank and positive from the stack with no layer, so the calculation doesn't show which way it moves a threshold.", "threshold_shift_of_all_cells_V": {"mean": -0.154, "standard_error": 0.077, "cells": 127, "mean_from_the_stack_with_no_layer": 0.11}, "r2SCAN": {"vacuum_step_hafnia_less_silica_eV": -0.704, "slab_gap_eV": 3.098, "highest_filled_state_shares": {"O": 0.95, "Si": 0.0, "Hf": 0.05, "Nb": 0.0, "W": 0.0}, "lowest_empty_state_shares": {"O": 0.38, "Si": 0.01, "Hf": 0.02, "Nb": 0.25, "W": 0.34}, "threshold_shift_V": 0.25, "largest_force_left_eV_per_angstrom": 0.112, "dopants": {"Nb": {"effective_coordination_number": 5.12, "oxygen_bond_angstrom": 1.934, "share_of_its_oxygens_on_Si": 0.2, "share_of_its_oxygens_on_Hf": 0.3}, "W": {"effective_coordination_number": 4.15, "oxygen_bond_angstrom": 1.814, "share_of_its_oxygens_on_Si": 0.19, "share_of_its_oxygens_on_Hf": 0.42}}, "Si_O_Si_bridges": 42, "oxygens_on_one_Si": 12, "O_O_bonds": 0}, "structure_from_the_learned_potentials": {"cell_angstrom": [10.5, 10.5, 31.0], "elements": "O O Si Si Si O O O Si O O Si O O Si O Si O Si Si O O O O O Si O Si O O O O Si O Si Si O O Si O O O O Si O O O O O O Si O O Si O O O O O O Si O Si O Si Si O O O Si Si O O O O O O O Hf O O Hf O Hf O Hf Hf O Hf O Hf Hf O O Hf O O O Hf O O O O O O Hf O O Hf O O Hf O O Hf O Hf O Hf O Hf Hf Hf O Hf O Hf O O O Hf O O O O O O O O O Hf O O Hf O Nb W O O O O W O O W O O O O O O O O Nb W O O O O O W O O W O", "tags": "1110001110011001101110100001111000000010001001111010111100111110101110002211112111212211122112112221222112211121111121111221221112121211221111121111111111111111111111111111111", "positions_angstrom": [[6.589, 8.504, 9.63], [0.649, 0.606, 10.418], [1.685, 5.605, 11.44], [5.177, 0.056, 7.047], [10.236, 8.836, 7.433], [8.065, 0.122, 8.746], [4.229, 0.606, 13.326], [4.553, 8.564, 12.216], [7.527, 0.67, 11.951], [1.141, 4.42, 7.827], [4.697, 5.555, 5.867], [2.216, 3.366, 11.869], [7.809, 0.698, 20.745], [2.021, 5.082, 5.462], [1.091, 3.98, 6.26], [3.085, 4.79, 11.767], [6.787, 7.079, 10.325], [6.965, 6.523, 7.01], [10.127, 9.859, 10.507], [4.87, 4.769, 9.67], [1.386, 6.176, 9.924], [5.476, 10.496, 8.61], [8.063, 6.556, 9.464], [4.266, 1.364, 6.648], [8.49, 2.088, 7.017], [3.159, 6.142, 5.992], [2.283, 10.496, 5.677], [6.69, 10.082, 9.527], [0.796, 4.238, 11.72], [2.425, 2.438, 10.545], [5.446, 3.157, 13.182], [9.384, 10.019, 6.637], [2.674, 8.983, 6.19], [4.204, 9.258, 6.768], [2.622, 1.268, 6.66], [8.585, 3.684, 6.674], [8.774, 4.814, 7.854], [2.877, 6.382, 7.58], [2.094, 1.036, 9.847], [6.706, 0.15, 6.441], [2.934, 7.616, 5.308], [1.292, 8.655, 7.022], [9.468, 8.138, 18.627], [8.154, 0.487, 7.168], [1.854, 2.555, 6.082], [8.824, 10.454, 11.287], [3.307, 4.627, 9.293], [5.423, 6.193, 10.256], [5.418, 3.522, 10.56], [9.471, 7.399, 7.24], [6.356, 3.39, 11.884], [7.084, 4.106, 6.083], [0.058, 8.688, 11.543], [6.91, 0.759, 14.993], [6.328, 0.173, 10.982], [8.703, 6.044, 13.646], [10.009, 3.853, 5.827], [5.543, 4.683, 8.23], [6.084, 6.024, 14.035], [1.605, 6.83, 12.445], [0.848, 8.183, 12.843], [7.209, 4.743, 11.998], [5.249, 5.352, 15.245], [2.164, 1.002, 8.22], [7.251, 6.041, 12.926], [2.068, 5.464, 8.643], [7.182, 0.254, 13.469], [1.984, 9.346, 13.105], [3.139, 10.434, 10.52], [8.352, 6.4, 7.873], [6.032, 5.204, 6.757], [10.206, 9.215, 9.014], [9.4, 3.396, 24.047], [1.894, 10.257, 23.428], [2.096, 1.88, 21.883], [4.927, 5.171, 18.375], [6.863, 7.619, 17.965], [9.898, 9.693, 16.609], [3.336, 8.657, 23.877], [5.276, 9.295, 21.007], [7.589, 4.593, 21.996], [8.634, 9.231, 20.377], [9.978, 8.74, 25.692], [5.799, 3.752, 22.599], [1.924, 1.662, 25.353], [3.105, 1.62, 23.69], [4.085, 2.535, 14.453], [5.064, 5.812, 22.773], [6.206, 3.48, 17.936], [4.153, 3.439, 23.843], [8.711, 1.477, 23.842], [0.76, 0.154, 21.706], [2.358, 5.232, 21.755], [6.835, 4.813, 24.587], [6.009, 0.069, 22.676], [2.189, 3.481, 19.912], [9.79, 7.09, 23.806], [7.237, 7.803, 25.618], [5.962, 6.677, 24.666], [1.53, 9.057, 18.293], [9.905, 10.232, 23.552], [1.529, 3.612, 23.554], [2.005, 8.708, 25.507], [6.881, 2.074, 23.117], [4.945, 2.225, 18.795], [0.651, 6.983, 25.267], [1.748, 6.872, 23.568], [4.672, 1.478, 21.909], [6.156, 7.463, 21.684], [2.82, 2.854, 16.174], [1.917, 5.087, 25.576], [3.569, 1.904, 20.189], [9.71, 3.389, 20.155], [7.896, 9.967, 18.53], [8.901, 1.69, 19.437], [10.478, 6.097, 19.843], [8.744, 5.3, 23.808], [7.829, 7.186, 20.503], [0.799, 3.496, 21.543], [2.554, 5.406, 17.757], [1.007, 6.881, 21.65], [3.048, 5.233, 23.868], [0.536, 3.445, 25.247], [8.544, 7.37, 16.085], [8.407, 8.6, 24.213], [9.92, 1.48, 25.535], [3.525, 8.758, 20.146], [10.178, 5.228, 22.123], [4.181, 8.441, 18.155], [7.404, 10.393, 24.211], [3.406, 5.122, 19.917], [9.941, 5.271, 25.588], [0.001, 8.652, 21.324], [5.421, 8.448, 23.43], [7.459, 6.912, 23.238], [4.85, 6.882, 20.077], [3.966, 6.823, 24.928], [4.332, 0.081, 24.115], [4.644, 3.876, 20.884], [2.874, 8.161, 21.973], [8.608, 5.235, 20.396], [10.256, 0.207, 19.851], [7.582, 9.097, 22.118], [0.712, 10.33, 25.141], [0.14, 2.415, 15.006], [0.638, 7.312, 18.483], [1.939, 4.396, 16.39], [6.071, 4.24, 16.084], [8.13, 1.801, 15.296], [7.221, 9.894, 15.894], [5.524, 1.412, 15.426], [1.169, 0.261, 17.548], [7.938, 2.433, 17.805], [0.384, 6.691, 16.834], [3.523, 9.908, 12.269], [10.127, 1.788, 22.174], [2.211, 7.058, 19.838], [4.959, 6.668, 16.229], [1.03, 5.193, 14.979], [7.353, 4.606, 19.099], [1.858, 0.228, 15.998], [2.324, 1.216, 18.457], [7.186, 7.284, 11.891], [9.833, 6.294, 15.108], [9.456, 2.763, 16.169], [7.531, 2.268, 11.78], [9.041, 4.503, 15.826], [3.816, 4.688, 14.903], [0.493, 3.816, 17.235], [0.067, 7.85, 14.204], [8.36, 8.992, 17.028], [2.62, 10.447, 20.548], [2.508, 2.563, 13.203], [5.239, 7.005, 18.011], [10.184, 1.491, 17.559]]}, "structure_after_r2SCAN": {"cell_angstrom": [10.5, 10.5, 31.0], "elements": "O O Si Si Si O O O Si O O Si O O Si O Si O Si Si O O O O O Si O Si O O O O Si O Si Si O O Si O O O O Si O O O O O O Si O O Si O O O O O O Si O Si O Si Si O O O Si Si O O O O O O O Hf O O Hf O Hf O Hf Hf O Hf O Hf Hf O O Hf O O O Hf O O O O O O Hf O O Hf O O Hf O O Hf O Hf O Hf O Hf Hf Hf O Hf O Hf O O O Hf O O O O O O O O O Hf O O Hf O Nb W O O O O W O O W O O O O O O O O Nb W O O O O O W O O W O", "tags": "1110001110011001101110100001111000000010001001111010111100111110101110002211112111212211122112112221222112211121111121111221221112121211221111121111111111111111111111111111111", "positions_angstrom": [[6.593, 8.525, 9.634], [0.761, 0.584, 10.416], [1.822, 5.647, 11.447], [5.177, 0.056, 7.047], [10.236, 8.836, 7.433], [8.065, 0.122, 8.746], [4.476, 0.684, 13.285], [4.753, 8.617, 12.142], [7.65, 0.732, 11.903], [1.141, 4.42, 7.827], [4.697, 5.555, 5.867], [2.372, 3.413, 11.894], [8.281, 0.937, 20.693], [2.021, 5.082, 5.462], [1.091, 3.98, 6.26], [3.239, 4.835, 11.72], [6.833, 7.11, 10.333], [6.965, 6.523, 7.01], [10.218, 9.861, 10.501], [4.898, 4.805, 9.685], [1.414, 6.17, 9.936], [5.476, 10.496, 8.61], [8.09, 6.576, 9.455], [4.266, 1.364, 6.648], [8.49, 2.088, 7.017], [3.159, 6.142, 5.992], [2.283, 10.496, 5.677], [6.699, 10.097, 9.525], [0.953, 4.296, 11.827], [2.482, 2.466, 10.568], [5.682, 3.27, 13.195], [9.384, 10.019, 6.637], [2.674, 8.983, 6.19], [4.204, 9.258, 6.768], [2.622, 1.268, 6.66], [8.585, 3.684, 6.674], [8.774, 4.814, 7.854], [2.877, 6.382, 7.58], [2.184, 1.065, 9.85], [6.706, 0.15, 6.441], [2.934, 7.616, 5.308], [1.292, 8.655, 7.022], [9.913, 8.333, 18.574], [8.154, 0.487, 7.168], [1.854, 2.555, 6.082], [8.916, 10.474, 11.247], [3.333, 4.641, 9.279], [5.468, 6.228, 10.265], [5.525, 3.599, 10.584], [9.471, 7.399, 7.24], [6.537, 3.485, 11.856], [7.084, 4.106, 6.083], [0.183, 8.712, 11.541], [7.206, 0.877, 14.985], [6.4, 0.208, 10.995], [8.984, 6.186, 13.601], [10.009, 3.853, 5.827], [5.543, 4.683, 8.23], [6.364, 6.096, 14.007], [1.851, 6.928, 12.384], [1.089, 8.277, 12.785], [7.452, 4.804, 11.971], [5.545, 5.486, 15.248], [2.164, 1.002, 8.22], [7.525, 6.112, 12.896], [2.068, 5.464, 8.643], [7.414, 0.377, 13.453], [2.203, 9.471, 12.989], [3.302, 10.508, 10.472], [8.352, 6.4, 7.873], [6.032, 5.204, 6.757], [10.206, 9.215, 9.014], [9.864, 3.662, 24.017], [2.358, 10.523, 23.398], [2.553, 2.144, 21.856], [5.349, 5.396, 18.371], [7.286, 7.851, 17.948], [10.305, 9.884, 16.509], [3.8, 8.923, 23.846], [5.741, 9.546, 20.972], [8.047, 4.864, 21.96], [9.103, 9.463, 20.344], [10.442, 9.007, 25.661], [6.262, 4.015, 22.574], [2.388, 1.928, 25.323], [3.569, 1.886, 23.66], [4.344, 2.597, 14.455], [5.527, 6.081, 22.744], [6.631, 3.717, 17.943], [4.618, 3.705, 23.812], [9.175, 1.744, 23.812], [1.231, 0.412, 21.673], [2.812, 5.497, 21.718], [7.299, 5.079, 24.557], [6.472, 0.325, 22.65], [2.631, 3.716, 19.883], [10.254, 7.357, 23.775], [7.701, 8.07, 25.588], [6.426, 6.943, 24.636], [1.935, 9.27, 18.215], [10.369, 10.498, 23.521], [1.993, 3.879, 23.523], [2.469, 8.974, 25.476], [7.343, 2.334, 23.07], [5.406, 2.44, 18.796], [1.115, 7.249, 25.236], [2.212, 7.138, 23.538], [5.117, 1.724, 21.891], [6.616, 7.716, 21.656], [3.108, 3.004, 16.15], [2.381, 5.354, 25.546], [4.013, 2.145, 20.174], [10.16, 3.634, 20.131], [8.384, 10.201, 18.487], [9.377, 1.925, 19.4], [10.947, 6.334, 19.812], [9.208, 5.566, 23.777], [8.298, 7.436, 20.487], [1.25, 3.755, 21.518], [2.924, 5.558, 17.738], [1.466, 7.139, 21.619], [3.512, 5.499, 23.837], [1.0, 3.711, 25.217], [8.947, 7.522, 16.095], [8.871, 8.866, 24.183], [10.384, 1.746, 25.504], [3.995, 9.005, 20.125], [10.637, 5.488, 22.098], [4.601, 8.667, 18.114], [7.868, 10.66, 24.18], [3.832, 5.356, 19.885], [10.405, 5.537, 25.558], [0.465, 8.907, 21.302], [5.885, 8.714, 23.399], [7.921, 7.184, 23.211], [5.31, 7.136, 20.04], [4.43, 7.09, 24.898], [4.796, 0.347, 24.084], [5.076, 4.124, 20.873], [3.345, 8.413, 21.939], [9.067, 5.478, 20.358], [10.733, 0.454, 19.824], [8.04, 9.358, 22.083], [1.176, 10.596, 25.11], [0.417, 2.482, 14.931], [1.09, 7.506, 18.417], [2.291, 4.589, 16.342], [6.373, 4.371, 16.077], [8.399, 1.949, 15.289], [7.594, 10.03, 15.88], [5.795, 1.484, 15.405], [1.618, 0.479, 17.484], [8.378, 2.673, 17.78], [0.783, 6.832, 16.787], [3.775, 10.0, 12.202], [10.599, 2.047, 22.146], [2.673, 7.307, 19.792], [5.362, 6.838, 16.215], [1.359, 5.351, 14.913], [7.799, 4.856, 19.075], [2.331, 0.418, 15.946], [2.756, 1.431, 18.414], [7.331, 7.338, 11.86], [10.146, 6.419, 15.074], [9.776, 2.894, 16.117], [7.656, 2.319, 11.669], [9.371, 4.631, 15.742], [4.095, 4.848, 14.934], [0.823, 3.988, 17.141], [0.376, 7.973, 14.184], [8.794, 9.183, 17.0], [3.083, 10.691, 20.52], [2.759, 2.649, 13.222], [5.659, 7.235, 17.984], [10.6, 1.66, 17.504]]}, "run_times": ["melt and quench of 2 cells with the learned potential PET-MAD, 64 runs (175 atoms): 2,221 to 6,387 s each on 4 vCPUs (AMD EPYC, Intel Xeon).", "r²SCAN relaxation, 128 runs (175 atoms): 112 to 1,471 s each on 16 vCPUs (AMD EPYC, Intel Xeon).", "HSE06 single point, 4 runs (175 atoms): 628 to 1,194 s each on 16 vCPUs (AMD EPYC, Intel Xeon)."]}